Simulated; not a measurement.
{"material": "amorphous Ta₀.₇Hf₀.₃O₂.₃₅ on 4H-SiC", "family": "amorphous insulators on GaN and silicon carbide", "design": {"channel": "4H-SiC", "host": "Ta", "guest": "Hf", "share": 0.3, "nitrogen": 0}, "what": "one cell of amorphous Ta₀.₇Hf₀.₃O₂.₃₅", "formula": "Hf9Ta20O68", "method": "Quenched from the melt with the learned potential PET-MAD, which also gave the vibrations, and relaxed with its cell in r²SCAN (our DFT code). The gap with vibrations is from one snapshot, so its difference from the gap at rest is noisy. A gap is at Γ. It passes over one filled level for every 20 anions, and up to as many empty ones that are spread over fewer than ten atoms. The optical permittivity is from r²SCAN in VASP.", "check_against_measurements": {"summary": "Barriers for holes were compared with 18 photoemission values from three groups, mostly of simple oxides on GaN. A change of insulator within one group's values was 0.63 eV off, against 1.03 eV for predicting no change, but among the metal oxides alone it was hardly better than predicting no change. Barriers for electrons failed the same check (1.6 eV off, no better than no change), and oxynitrides, the interface's own dipole and the other properties are unchecked.", "properties": {"barrier for holes": {"bar": "missed, with an error in a change of 0.63 eV, where 0.5 was allowed and predicting no change gives 1.03", "least_change_taken_as_resolved": "0.65 eV"}}, "failed": {"barrier for electrons": "an error in a change of 1.63 eV, against a bar of 0.50 and 1.60 for predicting no change"}}, "known_limit": "Against 12 measured cases on GaN and SiC, ten of this method's conduction edges were within about 0.8 eV, as often high as low. MgO's was about 3 eV too low, and that of an oxide of Al and Ti 1.5 eV too high. So a change in the barrier for electrons between insulators was no better than predicting none.", "caveats": ["By our own rule, a cell is partly crystallised if its cations' strongest Bragg peak is over half a perfect crystal's. Glassy ones have 0.15 to 0.4 of it, and some lie between.", "The hybrid's gaps of these glasses can miss those of real films by about 2 eV either way. Silica's is 9.9 eV against a measured 8.9 (Afanas'ev and Stesmans, 2000), and MgO's barriers on GaN are 2.3 eV for holes and 0.1 for electrons, against a measured 1.2 and 2.8 (Supardan and colleagues, 2019)."], "quench_ps": 13.8, "partly_crystallised": false, "density_g_cm3": 7.444, "optical_permittivity_zz": 4.206, "gap_ev": {"r2scan": 4.011, "hse06": 5.081, "dielectric_dependent_pbe0": 5.736, "dielectric_dependent_pbe0_with_vibrations": 5.487}, "cations": {"Hf": {"anions_around": 5.889, "median_bond_angstrom": 2.075}, "Ta": {"anions_around": 5.55, "median_bond_angstrom": 1.954}}, "largest_force_left_ev_angstrom": 0.041, "structure_from_learned_potential": {"lattice_angstrom": [[11.187, 0.0, 0.0], [0.0, 11.187, 0.0], [0.0, 0.0, 11.187]], "sites_fractional": [["O", 0.8688, 0.2207, 0.8914], ["Hf", 0.1043, 0.2442, 0.5501], ["O", 0.8263, 0.258, 0.1372], ["O", 0.3881, 0.3195, 0.8975], ["Ta", 0.6538, 0.2851, 0.1377], ["O", 0.9566, 0.6701, 0.5576], ["O", 0.5361, 0.8844, 0.6126], ["O", 0.8254, 0.6278, 0.8266], ["O", 0.5802, 0.6986, 0.3499], ["O", 0.0206, 0.841, 0.3955], ["O", 0.1399, 0.4551, 0.8774], ["O", 0.9189, 0.4246, 0.7616], ["O", 0.1809, 0.7711, 0.594], ["O", 0.8644, 0.5215, 0.3709], ["Hf", 0.5096, 0.1991, 0.4224], ["Ta", 0.8074, 0.2977, 0.7627], ["O", 0.84, 0.9058, 0.2322], ["O", 0.6955, 0.1978, 0.4368], ["Ta", 0.1338, 0.6825, 0.1156], ["O", 0.4668, 0.7362, 0.1575], ["O", 0.8713, 0.5015, 0.0038], ["O", 0.3953, 0.7478, 0.8026], ["Ta", 0.6333, 0.7975, 0.4985], ["Ta", 0.5838, 0.0107, 0.9596], ["Ta", 0.8833, 0.7245, 0.7048], ["O", 0.8156, 0.7807, 0.0061], ["O", 0.3826, 0.5338, 0.9614], ["O", 0.1083, 0.5985, 0.4183], ["O", 0.9195, 0.2395, 0.5976], ["O", 0.485, 0.4715, 0.7122], ["O", 0.4508, 0.3509, 0.4827], ["O", 0.7836, 0.7306, 0.3919], ["Ta", 0.958, 0.6702, 0.3774], ["Hf", 0.3684, 0.7768, 0.6338], ["O", 0.5559, 0.2086, 0.2427], ["O", 0.5829, 0.3944, 0.0329], ["Ta", 0.2252, 0.1573, 0.2589], ["O", 0.2529, 0.2365, 0.6427], ["O", 0.1393, 0.2448, 0.3771], ["Ta", 0.4616, 0.5067, 0.5448], ["O", 0.6297, 0.5063, 0.483], ["O", 0.0452, 0.6309, 0.7431], ["O", 0.2758, 0.0773, 0.8691], ["O", 0.7168, 0.6436, 0.1709], ["O", 0.9144, 0.0256, 0.9998], ["Ta", 0.9511, 0.1897, 0.0483], ["O", 0.9217, 0.8599, 0.7903], ["O", 0.2736, 0.282, 0.155], ["O", 0.257, 0.0406, 0.1185], ["O", 0.1039, 0.4279, 0.5903], ["Ta", 0.5053, 0.4344, 0.8804], ["Ta", 0.8202, 0.123, 0.5093], ["Ta", 0.756, 0.6263, 0.0027], ["O", 0.5983, 0.618, 0.9377], ["O", 0.5035, 0.0856, 0.8134], ["O", 0.3056, 0.5854, 0.6022], ["O", 0.7551, 0.9749, 0.5611], ["Hf", 0.3496, 0.1099, 0.7083], ["Ta", 0.7033, 0.5537, 0.3405], ["O", 0.2597, 0.7702, 0.0193], ["Hf", 0.6804, 0.8256, 0.2303], ["O", 0.2348, 0.721, 0.2482], ["Ta", 0.9955, 0.5289, 0.8749], ["Hf", 0.4286, 0.7108, 0.9741], ["O", 0.6708, 0.3727, 0.8164], ["Ta", 0.1313, 0.5895, 0.5858], ["Hf", 0.6221, 0.0253, 0.6863], ["O", 0.9178, 0.0753, 0.3835], ["Hf", 0.2452, 0.3823, 0.0076], ["Ta", 0.9927, 0.9627, 0.268], ["Ta", 0.3897, 0.7101, 0.3117], ["O", 0.3579, 0.1316, 0.3539], ["O", 0.6709, 0.4191, 0.251], ["O", 0.0504, 0.8665, 0.1242], ["O", 0.0365, 0.1148, 0.181], ["Ta", 0.264, 0.9561, 0.9805], ["O", 0.628, 0.9235, 0.0956], ["O", 0.4963, 0.1211, 0.5854], ["Ta", 0.9663, 0.8719, 0.9624], ["O", 0.3075, 0.9574, 0.6286], ["O", 0.5114, 0.6796, 0.5622], ["O", 0.4343, 0.9138, 0.9693], ["O", 0.0305, 0.6853, 0.9683], ["Hf", 0.1765, 0.925, 0.4959], ["O", 0.6198, 0.9147, 0.374], ["O", 0.117, 0.9128, 0.9028], ["O", 0.9924, 0.6615, 0.2135], ["O", 0.0811, 0.2823, 0.0127], ["O", 0.3564, 0.8229, 0.4319], ["O", 0.3925, 0.5607, 0.3827], ["O", 0.6334, 0.1598, 0.0153], ["O", 0.7411, 0.7503, 0.6258], ["O", 0.1824, 0.5264, 0.1006], ["O", 0.1621, 0.9964, 0.328], ["O", 0.0936, 0.0608, 0.5638], ["O", 0.6853, 0.9526, 0.8437], ["O", 0.7277, 0.1717, 0.6758]]}, "structure_after_r2scan": {"lattice_angstrom": [[11.2, 0.264, 0.152], [0.264, 11.239, -0.23], [0.152, -0.23, 11.201]], "sites_fractional": [["O", 0.8698, 0.2219, 0.8948], ["Hf", 0.0948, 0.2463, 0.5569], ["O", 0.8144, 0.2572, 0.1381], ["O", 0.3711, 0.3116, 0.8828], ["Ta", 0.6416, 0.2933, 0.1352], ["O", 0.9597, 0.674, 0.5538], ["O", 0.5307, 0.8899, 0.6205], ["O", 0.831, 0.6322, 0.8273], ["O", 0.5824, 0.7064, 0.3506], ["O", 0.0212, 0.8412, 0.3922], ["O", 0.1383, 0.438, 0.8744], ["O", 0.9201, 0.4192, 0.7609], ["O", 0.1774, 0.7736, 0.5938], ["O", 0.8706, 0.5272, 0.357], ["Hf", 0.5063, 0.1915, 0.4282], ["Ta", 0.8105, 0.2957, 0.7663], ["O", 0.8417, 0.9094, 0.2365], ["O", 0.6891, 0.1893, 0.4471], ["Ta", 0.1456, 0.6772, 0.1092], ["O", 0.4643, 0.7313, 0.1557], ["O", 0.882, 0.5078, 0.001], ["O", 0.3895, 0.7615, 0.8032], ["Ta", 0.6304, 0.7983, 0.5038], ["Ta", 0.584, 0.0088, 0.9651], ["Ta", 0.8811, 0.7249, 0.7035], ["O", 0.8284, 0.7919, 0.0088], ["O", 0.4019, 0.5461, 0.9315], ["O", 0.1127, 0.5975, 0.4117], ["O", 0.9087, 0.2446, 0.6013], ["O", 0.4904, 0.461, 0.6992], ["O", 0.4474, 0.3502, 0.4789], ["O", 0.7845, 0.7359, 0.3966], ["Ta", 0.9625, 0.6723, 0.3728], ["Hf", 0.3634, 0.7824, 0.6365], ["O", 0.5549, 0.2293, 0.2532], ["O", 0.5542, 0.3849, 0.0272], ["Ta", 0.2258, 0.1476, 0.2648], ["O", 0.2361, 0.2304, 0.6542], ["O", 0.138, 0.2392, 0.3853], ["Ta", 0.4677, 0.5073, 0.5377], ["O", 0.6341, 0.506, 0.4705], ["O", 0.045, 0.6251, 0.7369], ["O", 0.2703, 0.0774, 0.8807], ["O", 0.7293, 0.6605, 0.1746], ["O", 0.9205, 0.0237, 0.995], ["Ta", 0.9444, 0.1843, 0.0518], ["O", 0.9259, 0.8576, 0.7881], ["O", 0.2643, 0.2657, 0.1551], ["O", 0.2538, 0.028, 0.1231], ["O", 0.1076, 0.4312, 0.5807], ["Ta", 0.4934, 0.4175, 0.8674], ["Ta", 0.8164, 0.1188, 0.5178], ["Ta", 0.769, 0.6416, 0.0058], ["O", 0.6155, 0.6487, 0.9475], ["O", 0.4985, 0.0839, 0.8254], ["O", 0.3088, 0.5866, 0.5985], ["O", 0.7562, 0.9718, 0.5652], ["Hf", 0.3431, 0.1126, 0.7188], ["Ta", 0.7085, 0.5624, 0.3323], ["O", 0.2662, 0.7664, 0.0215], ["Hf", 0.6839, 0.8387, 0.239], ["O", 0.2365, 0.7129, 0.2477], ["Ta", 0.9989, 0.5251, 0.8673], ["Hf", 0.4427, 0.7163, 0.9696], ["O", 0.6705, 0.3759, 0.8207], ["Ta", 0.1354, 0.5911, 0.579], ["Hf", 0.6198, 0.0272, 0.6936], ["O", 0.915, 0.0764, 0.3862], ["Hf", 0.2295, 0.3563, 0.0078], ["Ta", 0.9945, 0.9626, 0.2683], ["Ta", 0.3908, 0.7093, 0.3093], ["O", 0.3633, 0.1227, 0.35], ["O", 0.6709, 0.4407, 0.2268], ["O", 0.0553, 0.8658, 0.1193], ["O", 0.0295, 0.1122, 0.1833], ["Ta", 0.266, 0.9488, 0.9793], ["O", 0.6248, 0.9267, 0.1038], ["O", 0.4908, 0.1266, 0.5978], ["Ta", 0.9788, 0.8671, 0.9576], ["O", 0.2979, 0.9634, 0.6329], ["O", 0.5114, 0.6829, 0.5634], ["O", 0.4382, 0.9129, 0.9731], ["O", 0.0428, 0.6813, 0.9639], ["Hf", 0.1711, 0.9249, 0.4991], ["O", 0.6125, 0.9218, 0.387], ["O", 0.1284, 0.9004, 0.8924], ["O", 0.0025, 0.6641, 0.209], ["O", 0.0737, 0.2728, 0.015], ["O", 0.3507, 0.8251, 0.4328], ["O", 0.4046, 0.5616, 0.3761], ["O", 0.6315, 0.1564, 0.0209], ["O", 0.736, 0.7507, 0.6313], ["O", 0.1982, 0.5185, 0.0899], ["O", 0.1599, 0.9948, 0.3313], ["O", 0.0795, 0.0636, 0.5648], ["O", 0.6862, 0.9488, 0.8445], ["O", 0.7273, 0.1669, 0.6879]]}, "run_times": ["r²SCAN and HSE06 on the channel's crystal in our DFT code (8 atoms): 8 s on 16 vCPUs (Intel Xeon).", "melt, quench and vibrations of the glass with PET-MAD, 6 runs (97 atoms): 1,628 to 2,008 s each on 4 vCPUs (AMD EPYC).", "r²SCAN relaxation of the glass in our DFT code, 6 runs (97 atoms): 129 to 604 s each on 16 vCPUs (AMD EPYC, Intel Xeon).", "levels of the glass in our DFT code, once with HSE06 and twice with dielectric-dependent PBE0, 6 runs (97 atoms): 219 to 440 s each on 16 vCPUs (AMD EPYC, Intel Xeon).", "melt and quench of the insulator on the channel with PET-MAD, 10 runs (267 atoms): 796 to 1,703 s each on 16 vCPUs (AMD EPYC, Intel Xeon).", "r²SCAN relaxation of the stack in our DFT code, 10 runs (363 atoms): 276 to 622 s each on 16 vCPUs (AMD EPYC, Intel Xeon)."]}